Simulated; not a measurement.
{"formula": "Nb2CrB2", "space_group": "P4/mbm", "property": "magnetic moments under pressure", "method": {"name": "r²SCAN, from cells of slightly less and more volume with the shape and atoms relaxed, at 0 K", "program": "dft", "known_error": "In our tests of r²SCAN on three strongly magnetic metals, the net moment's fall with pressure was within 12% of the measured one in two of them, but three times too small in YFe₂, and in 29 crystals whose d ln m/d ln V was 1 or more, another meta-GGA found no magnetic order in half, and typically differed by a factor of two in the rest."}, "notes": ["The remaining notes are on the crystal's structure and ground state.", "r²SCAN puts the magnetic metals Cr, Fe and Co too low in energy beside many of their compounds, so one that has been made can seem unstable, most of all where that element is among its competing phases."], "caution": "The crystal's structure or ground state is in some doubt; see the notes after the results.", "values": {"log_moment_slope_with_log_volume": 15.1, "hydrostatic_bulk_modulus_GPa": 266}, "structure": {"cell": {"a": 5.936, "c": 3.24}, "sites": [["Nb", "4g", 0.181, 0.681, 0], ["Cr", "2b", 0, 0, 0.5], ["B", "4h", 0.39, 0.89, 0.5]], "relaxed_in": "r²SCAN", "starting_structure": "a calculated one from the Materials Project"}, "ground_state": {"method": "r²SCAN", "program": "dft", "energy_above_hull_meV_per_atom": 23, "magnetic_order": "ferromagnetic", "kind_of_order_is_decided_in_this_method": false}, "notes_on_the_results": {"notes": ["With 2% less and more volume (steps of 0.02 in ln V), and the shape and atoms relaxed, in the same magnetic order, the pressure changes by +5.54 and −5.08 GPa, which is a bulk modulus of 266 GPa. Each 1% of volume changes a by 0.33% and c by 0.34%.", "The integral of the spin density's size, which is 0.12 μB per atom, changes by −31.00% when squeezed and by +29.50% when stretched, so d ln m/d ln V is 15.12. The net moment changes by −0.044 and +0.036 μB per formula unit.", "The remaining notes are on the crystal's structure and ground state.", "The magnetic order is undecided, since the lowest states are too close to rank with confidence. DFT often gives a metal weak moments that the real one lacks, so this one's may not be real."]}, "run_times": {"this_property": ["r²SCAN relaxation in a fixed cell, 6 runs (10 atoms, 720 k-points, spin-polarised): from 11 s (1 step) to 22 s (4 steps) on 16 vCPUs (AMD EPYC), summing to 88 s."]}}